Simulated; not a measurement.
{"formula": "FeTi3Sb2(PO4)6", "space_group": "R3", "property": "Bader charges", "method": {"name": "r²SCAN+U (U = 2.5 eV on Fe and 1.4 eV on Ti), with Bader's analysis of the density", "program": "our DFT code", "known_error": "In our tests on over 100 crystals, our DFT code's and VASP's mean charges of an element differed by 0.01 e in the median, and by about 0.3 e at most, in perchlorates, where our DFT code's match a calculation with all the electrons."}, "notes": ["Sites are numbered by element in the order of the structure's list, and are given only where an element's atoms differ by 0.05 e or more.", "A Bader charge is not an oxidation state: in a salt it's usually smaller, and in an alloy it also counts how the atoms share the space.", "Our own script averages the atoms' charges, and gives any maximum of the density on a bond between two like atoms of a non-metal or metalloid to those atoms.", "The values leave out spin–orbit coupling.", "The remaining notes are on the crystal's structure and ground state.", "In our tests on oxides, the gap in r²SCAN with a U missed measured ones by 0.5 eV on average, and was about as often too wide as too narrow.", "r²SCAN+U can choose the wrong magnetic order, or give one to a crystal that really has none."], "caution": "The crystal's structure or ground state is in some doubt; see the notes after the results.", "values": {"mean_charges_e": {"Fe": 1.54, "Ti": 2.29, "Sb": 2.08, "P": 3.89, "O": -1.5}, "charges_of_unlike_sites_e": {"Ti1": 2.21, "Ti2": 2.14, "Ti3": 2.52, "O1": -1.53, "O2": -1.46, "O3": -1.53, "O4": -1.54, "O5": -1.49, "O6": -1.51, "O7": -1.46, "O8": -1.46}, "mean_basin_volumes_Å3": {"Fe": 9.9, "Ti": 7.8, "Sb": 22.4, "P": 2.8, "O": 16.0}}, "structure": {"cell": {"a": 8.501, "c": 23.184}, "sites": [["Fe", "3a", 0, 0, 0.0158], ["Ti", "3a", 0, 0, 0.2004], ["Ti", "3a", 0, 0, 0.5046], ["Ti", "3a", 0, 0, 0.7006], ["Sb", "3a", 0, 0, 0.3749], ["Sb", "3a", 0, 0, 0.8855], ["P", "9b", 0.036, 0.3728, 0.7631], ["P", "9b", 0.0452, 0.6686, 0.265], ["O", "9b", 0.084, 0.2477, 0.0462], ["O", "9b", 0.0512, 0.2047, 0.749], ["O", "9b", -0.0067, 0.8128, 0.2577], ["O", "9b", 0.1286, 0.4537, 0.8199], ["O", "9b", 0.1665, 0.706, 0.3174], ["O", "9b", 0.1206, 0.6382, 0.2093], ["O", "9b", 0.1885, 0.7207, 0.6086], ["O", "9b", 0.1433, 0.5117, 0.1032]], "relaxed_in": "r²SCAN+U (U = 2.5 eV on Fe and 1.4 eV on Ti)", "starting_structure": "a calculated one from the Materials Project"}, "ground_state": {"method": "r²SCAN+U", "program": "our DFT code", "energy_above_hull_meV_per_atom": 66, "magnetic_order": "ferromagnetic", "kind_of_order_is_decided_in_this_method": false}, "notes_on_the_results": {"notes": ["The remaining notes are on the crystal's structure and ground state.", "The crystal's relaxation moved far from the starting structure.", "The magnetic order is undecided, since the lowest states are too close to rank with confidence."]}, "run_times": {"this_property": ["Our DFT code, r²SCAN+U single point with Bader charges (36 atoms, 108 k-points, spin-polarised): 72 s on 16 vCPUs (AMD EPYC)."]}}